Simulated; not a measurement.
{"formula": "RbTiO(PO4)", "space_group": "Pna2_1", "property": "spin–orbit splittings at the band edges", "method": {"name": "r²SCAN with spin–orbit coupling", "program": "dft", "known_error": "In our tests on 11 semiconductors with no atom heavier than tellurium, r²SCAN's split-off energies were typically 5% under the measured ones (in Carrier and Wei, arXiv:cond-mat/0403409), while its gaps are usually too narrow, and its spin splittings have had only one test against measurement (Sakano et al., arXiv:1205.3005)."}, "notes": ["The bands, and so the gap, were made self-consistent with spin–orbit coupling, with no atom moved.", "Coordinates of k are in the reciprocal axes of the conventional cell.", "The remaining notes are on the crystal's structure and ground state.", "In a wide-gap oxide of Ti, V, Nb, Ta, Mo or W, the gap in r²SCAN is typically 0 to 15% below the measured edge of absorption, by our tests."], "structure": {"cell": {"a": 12.981, "b": 6.525, "c": 10.551}, "sites": [["Rb", "4a", 0.1064, 0.1912, 0], ["Rb", "4a", 0.1165, 0.7828, 0.2487], ["Ti", "4a", 0.1287, 0.4986, 0.5675], ["Ti", "4a", 0.2466, 0.7622, 0.817], ["P", "4a", 0.0004, 0.3351, 0.3123], ["P", "4a", 0.1799, 0.0029, 0.5602], ["O", "4a", 0.0138, 0.4804, 0.4244], ["O", "4a", 0.0139, 0.5388, 0.6894], ["O", "4a", 0.095, 0.8035, 0.8337], ["O", "4a", 0.0978, 0.203, 0.292], ["O", "4a", 0.1133, 0.1922, 0.5887], ["O", "4a", 0.1141, 0.8136, 0.5301], ["O", "4a", 0.2208, 0.4589, 0.4306], ["O", "4a", 0.2227, 0.5511, 0.6837], ["O", "4a", 0.249, 0.4596, 0.1742], ["O", "4a", 0.2488, 0.5438, 0.9449]], "relaxed_in": "r²SCAN", "starting_structure": "a measured one from the Crystallography Open Database"}, "values": {"r²SCAN_gap_without_the_coupling_eV": 3.55, "r²SCAN_gap_with_the_coupling_eV": 3.54, "valence_top_at": "zone-boundary point k = (0, 0.5, 0.5)", "conduction_bottom_at": "zone-boundary point k = (0, 0.5, 0.5)", "valence_spin_splitting_meV": 0, "valence_spin_splitting_coefficient_α_eV_Å": "under 0.05", "conduction_spin_splitting_meV": 0, "conduction_spin_splitting_coefficient_α_eV_Å": "under 0.05"}, "measured": ["Measured: optical gap 3.22 eV (along c, polarized transmission).", "Measured: optical gap 3.44 eV (along a, polarized transmission)."], "ground_state": {"method": "r²SCAN", "program": "dft", "energy_above_hull_meV_per_atom": 0, "magnetic_order": "none"}, "notes_on_the_results": {"notes": ["Without the coupling, neither edge is a threefold level that lies clear of the other bands, so no split-off energy is given.", "Spins at the valence edge: the band's two branches lie within 1 meV of each other. Near the zone-boundary point k = (0, 0.5, 0.5) they have no splitting that is linear in k, or one with a coefficient under 0.05 eV Å.", "Spins at the conduction edge: the band's two branches lie within 1 meV of each other. Near the zone-boundary point k = (0, 0.5, 0.5) they have no splitting that is linear in k, or one with a coefficient under 0.05 eV Å."]}, "run_times": {"this_property": ["r²SCAN+SOC single point with band energies (64 atoms, 12 k-points, with a search for the band edges over many further k-points): 6.0 min on 16 vCPUs (AMD EPYC)."]}}